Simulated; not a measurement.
{"material": "amorphous B₀.₇Ca₀.₃O₁.₃₅ on GaN", "family": "amorphous insulators on GaN and silicon carbide", "design": {"channel": "GaN", "host": "B", "guest": "Ca", "share": 0.3, "nitrogen": 0}, "what": "one cell of amorphous B₀.₇Ca₀.₃O₁.₃₅", "formula": "Ca16B38O73", "method": "Quenched from the melt with the learned potential PET-MAD, which also gave the vibrations, and relaxed with its cell in r²SCAN (our DFT code). The gap with vibrations is from one snapshot, so its difference from the gap at rest is noisy. A gap is at Γ. It passes over one filled level for every 20 anions, and up to as many empty ones that are spread over fewer than ten atoms. The optical permittivity is from r²SCAN in VASP.", "check_against_measurements": {"summary": "Barriers for holes were compared with 18 photoemission values from three groups, mostly of simple oxides on GaN. A change of insulator within one group's values was 0.63 eV off, against 1.03 eV for predicting no change, but among the metal oxides alone it was hardly better than predicting no change. Barriers for electrons failed the same check (1.6 eV off, no better than no change), and oxynitrides, the interface's own dipole and the other properties are unchecked.", "properties": {"barrier for holes": {"bar": "missed, with an error in a change of 0.63 eV, where 0.5 was allowed and predicting no change gives 1.03", "least_change_taken_as_resolved": "0.65 eV"}}, "failed": {"barrier for electrons": "an error in a change of 1.63 eV, against a bar of 0.50 and 1.60 for predicting no change"}}, "known_limit": "Against 12 measured cases on GaN and SiC, ten of this method's conduction edges were within about 0.8 eV, as often high as low. MgO's was about 3 eV too low, and that of an oxide of Al and Ti 1.5 eV too high. So a change in the barrier for electrons between insulators was no better than predicting none.", "caveats": ["By our own rule, a cell is partly crystallised if its cations' strongest Bragg peak is over half a perfect crystal's. Glassy ones have 0.15 to 0.4 of it, and some lie between.", "The hybrid's gaps of these glasses can miss those of real films by about 2 eV either way. Silica's is 9.9 eV against a measured 8.9 (Afanas'ev and Stesmans, 2000), and MgO's barriers on GaN are 2.3 eV for holes and 0.1 for electrons, against a measured 1.2 and 2.8 (Supardan and colleagues, 2019)."], "quench_ps": 15.0, "partly_crystallised": false, "density_g_cm3": 2.188, "optical_permittivity_zz": 2.34, "gap_ev": {"r2scan": 5.242, "hse06": 6.32, "dielectric_dependent_pbe0": 8.785, "dielectric_dependent_pbe0_with_vibrations": 8.533}, "cations": {"B": {"anions_around": 3.053, "median_bond_angstrom": 1.384}, "Ca": {"anions_around": 6.312, "median_bond_angstrom": 2.382}}, "largest_force_left_ev_angstrom": 0.224, "structure_from_learned_potential": {"lattice_angstrom": [[11.972, 0.0, 0.0], [0.0, 11.972, 0.0], [0.0, 0.0, 11.972]], "sites_fractional": [["O", 0.6392, 0.7572, 0.0951], ["Ca", 0.0857, 0.4614, 0.1439], ["O", 0.9893, 0.1028, 0.7436], ["B", 0.205, 0.6007, 0.9961], ["O", 0.268, 0.6461, 0.9117], ["O", 0.5357, 0.1143, 0.8874], ["O", 0.4307, 0.2868, 0.2169], ["O", 0.8346, 0.2128, 0.9612], ["B", 0.6429, 0.7786, 0.9834], ["B", 0.6478, 0.6972, 0.653], ["O", 0.0202, 0.4108, 0.6663], ["O", 0.6463, 0.507, 0.2354], ["O", 0.6495, 0.4312, 0.4204], ["O", 0.5976, 0.7756, 0.4451], ["Ca", 0.3088, 0.8404, 0.641], ["O", 0.32, 0.8365, 0.9329], ["B", 0.4337, 0.1158, 0.9315], ["O", 0.8137, 0.5812, 0.8831], ["B", 0.1285, 0.6389, 0.6393], ["B", 0.2353, 0.423, 0.4438], ["B", 0.9322, 0.1419, 0.6528], ["B", 0.2499, 0.3356, 0.6202], ["Ca", 0.6782, 0.4401, 0.6108], ["B", 0.3807, 0.3242, 0.953], ["B", 0.3345, 0.6494, 0.1561], ["B", 0.9792, 0.2911, 0.2428], ["O", 0.2627, 0.5281, 0.4129], ["B", 0.9282, 0.3625, 0.6123], ["Ca", 0.5815, 0.9612, 0.7761], ["B", 0.6148, 0.5047, 0.3424], ["O", 0.0533, 0.0621, 0.2573], ["O", 0.261, 0.3298, 0.3858], ["O", 0.3758, 0.4711, 0.2554], ["O", 0.9047, 0.9516, 0.9913], ["B", 0.039, 0.148, 0.8375], ["O", 0.8982, 0.0552, 0.5851], ["O", 0.3198, 0.4044, 0.9068], ["O", 0.8055, 0.639, 0.4171], ["O", 0.9044, 0.792, 0.5203], ["B", 0.6157, 0.2128, 0.6485], ["Ca", 0.7211, 0.174, 0.268], ["O", 0.7553, 0.1209, 0.4597], ["O", 0.608, 0.6245, 0.5709], ["O", 0.1171, 0.094, 0.8922], ["B", 0.2073, 0.0427, 0.5319], ["B", 0.3453, 0.3656, 0.2226], ["B", 0.8539, 0.0676, 0.4781], ["B", 0.5993, 0.8624, 0.5347], ["O", 0.1777, 0.4033, 0.5459], ["Ca", 0.0091, 0.887, 0.6393], ["O", 0.3566, 0.3433, 0.5777], ["O", 0.6024, 0.2348, 0.126], ["O", 0.215, 0.1642, 0.2982], ["O", 0.1437, 0.0333, 0.4331], ["O", 0.633, 0.8082, 0.6464], ["O", 0.6338, 0.9852, 0.2523], ["O", 0.4688, 0.3494, 0.0304], ["O", 0.0024, 0.29, 0.1316], ["Ca", 0.7614, 0.9105, 0.1221], ["B", 0.6546, 0.0625, 0.5048], ["O", 0.5323, 0.2691, 0.5813], ["B", 0.3606, 0.9372, 0.8948], ["B", 0.0975, 0.4828, 0.6151], ["Ca", 0.5868, 0.5528, 0.0675], ["O", 0.8723, 0.7627, 0.1855], ["O", 0.1443, 0.744, 0.6612], ["O", 0.1178, 0.5347, 0.976], ["O", 0.6996, 0.438, 0.9592], ["B", 0.9406, 0.0455, 0.2855], ["O", 0.4681, 0.9306, 0.3474], ["O", 0.074, 0.3151, 0.3133], ["O", 0.3866, 0.7217, 0.7793], ["O", 0.9419, 0.5667, 0.2203], ["O", 0.7064, 0.6382, 0.7318], ["O", 0.2156, 0.2911, 0.7126], ["B", 0.4172, 0.8974, 0.4507], ["O", 0.0063, 0.2551, 0.8745], ["O", 0.4944, 0.4361, 0.6886], ["O", 0.6266, 0.1015, 0.6189], ["B", 0.1873, 0.2817, 0.2937], ["B", 0.9056, 0.6659, 0.2042], ["O", 0.9164, 0.8598, 0.8027], ["O", 0.5488, 0.6008, 0.3795], ["B", 0.7987, 0.4725, 0.9222], ["O", 0.8557, 0.421, 0.5534], ["O", 0.6561, 0.879, 0.9367], ["O", 0.9188, 0.0264, 0.3958], ["O", 0.3787, 0.0209, 0.9711], ["Ca", 0.5298, 0.7642, 0.2502], ["B", 0.5054, 0.2855, 0.1255], ["B", 0.5622, 0.9997, 0.3357], ["O", 0.6401, 0.679, 0.9145], ["B", 0.3223, 0.5529, 0.3168], ["O", 0.8932, 0.4047, 0.9105], ["B", 0.9103, 0.9051, 0.8963], ["B", 0.857, 0.7155, 0.468], ["B", 0.3284, 0.7388, 0.8735], ["O", 0.9148, 0.2483, 0.6252], ["O", 0.3241, 0.6578, 0.2754], ["O", 0.4317, 0.6666, 0.1088], ["Ca", 0.3597, 0.535, 0.776], ["B", 0.7215, 0.6376, 0.8457], ["O", 0.237, 0.3401, 0.1933], ["O", 0.3162, 0.8583, 0.4552], ["B", 0.9021, 0.2888, 0.9193], ["O", 0.0663, 0.5817, 0.5585], ["O", 0.2939, 0.1141, 0.5453], ["Ca", 0.8338, 0.4581, 0.3658], ["Ca", 0.2558, 0.1062, 0.7509], ["O", 0.6697, 0.2693, 0.726], ["B", 0.5863, 0.6657, 0.4655], ["Ca", 0.4038, 0.1972, 0.4289], ["O", 0.1727, 0.9834, 0.6236], ["O", 0.6757, 0.9465, 0.5059], ["Ca", 0.1177, 0.4071, 0.8405], ["B", 0.1396, 0.0853, 0.3337], ["O", 0.2337, 0.6163, 0.1083], ["O", 0.3652, 0.2115, 0.9289], ["B", 0.4638, 0.3528, 0.6244], ["Ca", 0.6553, 0.2555, 0.9283], ["Ca", 0.9909, 0.1155, 0.0608], ["O", 0.1739, 0.5403, 0.6989], ["O", 0.8772, 0.2875, 0.2904], ["O", 0.8656, 0.0544, 0.203], ["O", 0.5672, 0.0909, 0.4129], ["O", 0.4842, 0.9011, 0.5488], ["O", 0.3795, 0.9589, 0.7843]]}, "structure_after_r2scan": {"lattice_angstrom": [[12.354, 0.067, -0.16], [0.067, 11.841, 0.082], [-0.16, 0.082, 11.519]], "sites_fractional": [["O", 0.6563, 0.7408, 0.0765], ["Ca", 0.0956, 0.4747, 0.1499], ["O", 0.984, 0.1151, 0.7649], ["B", 0.2207, 0.5924, 0.9898], ["O", 0.2838, 0.6251, 0.8991], ["O", 0.5372, 0.0983, 0.8881], ["O", 0.4273, 0.2784, 0.2377], ["O", 0.8272, 0.2286, 0.9611], ["B", 0.6563, 0.7944, 0.9718], ["B", 0.6318, 0.668, 0.6224], ["O", 0.0366, 0.4003, 0.6586], ["O", 0.6589, 0.4248, 0.2073], ["O", 0.6942, 0.411, 0.4099], ["O", 0.5968, 0.7578, 0.4036], ["Ca", 0.312, 0.8455, 0.6246], ["O", 0.3387, 0.8144, 0.9224], ["B", 0.4404, 0.1007, 0.9327], ["O", 0.77, 0.5977, 0.8931], ["B", 0.1243, 0.64, 0.6138], ["B", 0.2477, 0.4304, 0.4457], ["B", 0.9187, 0.1521, 0.6739], ["B", 0.2612, 0.2456, 0.6498], ["Ca", 0.6765, 0.417, 0.6086], ["B", 0.3834, 0.314, 0.9563], ["B", 0.3494, 0.6482, 0.1508], ["B", 0.9844, 0.3152, 0.2574], ["O", 0.2937, 0.535, 0.4251], ["B", 0.9295, 0.3727, 0.636], ["Ca", 0.5945, 0.947, 0.772], ["B", 0.6544, 0.4667, 0.3144], ["O", 0.032, 0.0858, 0.2799], ["O", 0.2842, 0.3391, 0.3793], ["O", 0.3803, 0.4729, 0.2521], ["O", 0.9235, 0.9571, 0.0106], ["B", 0.0245, 0.1725, 0.8593], ["O", 0.8779, 0.0626, 0.6119], ["O", 0.3277, 0.3896, 0.893], ["O", 0.8174, 0.6621, 0.4277], ["O", 0.8871, 0.8035, 0.5709], ["B", 0.5844, 0.1892, 0.6374], ["Ca", 0.7207, 0.2406, 0.2838], ["O", 0.7405, 0.1125, 0.4655], ["O", 0.6165, 0.5988, 0.5278], ["O", 0.0899, 0.1207, 0.9368], ["B", 0.1956, 0.0691, 0.5586], ["B", 0.3429, 0.3615, 0.2472], ["B", 0.8379, 0.0674, 0.4975], ["B", 0.5889, 0.8373, 0.5029], ["O", 0.1667, 0.4113, 0.5161], ["Ca", 0.0235, 0.8993, 0.6462], ["O", 0.3345, 0.3344, 0.6388], ["O", 0.5853, 0.2143, 0.1347], ["O", 0.2016, 0.1687, 0.3109], ["O", 0.122, 0.0597, 0.4648], ["O", 0.6201, 0.7807, 0.6161], ["O", 0.6216, 0.963, 0.2261], ["O", 0.4593, 0.3445, 0.0434], ["O", 0.9909, 0.3172, 0.1401], ["Ca", 0.7731, 0.9145, 0.1305], ["B", 0.6398, 0.0479, 0.4886], ["O", 0.4931, 0.2409, 0.5752], ["B", 0.3811, 0.914, 0.8834], ["B", 0.104, 0.4776, 0.5936], ["Ca", 0.5867, 0.5419, 0.0738], ["O", 0.8925, 0.78, 0.2074], ["O", 0.1459, 0.7487, 0.6212], ["O", 0.1333, 0.5295, 0.9722], ["O", 0.6691, 0.4356, 0.9327], ["B", 0.9235, 0.0615, 0.308], ["O", 0.4567, 0.9389, 0.3179], ["O", 0.0867, 0.3361, 0.3169], ["O", 0.3792, 0.7062, 0.7503], ["O", 0.9653, 0.5825, 0.2439], ["O", 0.6674, 0.6072, 0.7185], ["O", 0.1993, 0.2371, 0.7413], ["B", 0.415, 0.9274, 0.4302], ["O", 0.9917, 0.2843, 0.8781], ["O", 0.4957, 0.4321, 0.649], ["O", 0.6003, 0.0776, 0.6052], ["B", 0.1888, 0.289, 0.2921], ["B", 0.9269, 0.6823, 0.2276], ["O", 0.0242, 0.8779, 0.8422], ["O", 0.6106, 0.5803, 0.3202], ["B", 0.765, 0.4806, 0.9096], ["O", 0.8558, 0.4474, 0.5979], ["O", 0.6797, 0.9031, 0.9519], ["O", 0.9098, 0.0267, 0.4206], ["O", 0.3819, 0.0022, 0.9625], ["Ca", 0.5338, 0.7881, 0.2118], ["B", 0.4956, 0.2744, 0.1399], ["B", 0.5564, 0.9983, 0.3065], ["O", 0.6275, 0.7342, 0.8672], ["B", 0.3425, 0.5572, 0.3209], ["O", 0.862, 0.4235, 0.8991], ["B", 0.9744, 0.9174, 0.9263], ["B", 0.8537, 0.7335, 0.4985], ["B", 0.3371, 0.7182, 0.855], ["O", 0.8963, 0.2598, 0.6445], ["O", 0.348, 0.6639, 0.2751], ["O", 0.4406, 0.6611, 0.0962], ["Ca", 0.3574, 0.5157, 0.7432], ["B", 0.6887, 0.648, 0.8286], ["O", 0.2405, 0.3384, 0.1907], ["O", 0.3243, 0.9791, 0.4588], ["B", 0.8865, 0.3108, 0.9166], ["O", 0.0535, 0.5797, 0.5408], ["O", 0.2612, 0.166, 0.5621], ["Ca", 0.886, 0.4852, 0.4112], ["Ca", 0.2306, 0.0746, 0.8338], ["O", 0.642, 0.246, 0.7146], ["B", 0.6127, 0.6453, 0.4172], ["Ca", 0.3857, 0.1616, 0.4096], ["O", 0.1871, 0.9988, 0.6508], ["O", 0.6572, 0.9299, 0.4828], ["Ca", 0.1397, 0.3998, 0.8324], ["B", 0.1197, 0.1043, 0.3552], ["O", 0.2482, 0.6189, 0.1052], ["O", 0.3727, 0.1963, 0.9399], ["B", 0.4458, 0.3379, 0.6219], ["Ca", 0.6452, 0.2449, 0.9326], ["Ca", 0.9641, 0.1395, 0.0825], ["O", 0.175, 0.5453, 0.6777], ["O", 0.8952, 0.3112, 0.3208], ["O", 0.8475, 0.0765, 0.2248], ["O", 0.5648, 0.0869, 0.3879], ["O", 0.4723, 0.8648, 0.5134], ["O", 0.4035, 0.9387, 0.7727]]}, "run_times": ["r²SCAN and HSE06 on the channel's crystal in our DFT code (4 atoms): 11 s on 16 vCPUs (Intel Xeon).", "melt, quench and vibrations of the glass with PET-MAD, 6 runs (127 atoms): 3,410 to 4,682 s each on 4 vCPUs (AMD EPYC).", "r²SCAN relaxation of the glass in our DFT code, 6 runs (127 atoms): 253 to 1,077 s each on 16 vCPUs (AMD EPYC, Intel Xeon).", "levels of the glass in our DFT code, once with HSE06 and twice with dielectric-dependent PBE0, 6 runs (127 atoms): 277 to 637 s each on 16 vCPUs (AMD EPYC, Intel Xeon).", "melt and quench of the insulator on the channel with PET-MAD, 10 runs (311 atoms): 956 to 3,292 s each on 16 vCPUs (AMD EPYC, Intel Xeon).", "r²SCAN relaxation of the stack in our DFT code, 10 runs (401 atoms): 526 to 1,733 s each on 16 vCPUs (AMD EPYC, Intel Xeon)."]}